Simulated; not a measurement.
{"material": "amorphous Al₀.₈Ga₀.₂O₁.₅ on monolayer MoSe₂", "family": "amorphous insulators on monolayer channels", "design": {"channel": "MoSe2", "host": "Al", "guest": "Ga", "share": 0.2, "nitrogen": 0}, "what": "one periodic stack of amorphous Al₀.₈Ga₀.₂O₁.₅ and monolayer MoSe₂, with two interfaces", "formula": "Al48Ga12Mo12H8O94Se24", "method": "A stack is periodic, with one perfect trigonal prismatic sheet of 12 formula units between the two faces of a film of the insulator. The film was melted and quenched alone by the learned potential PET-MAD, with every mass set to 25 u, and four hydrogens on each face, which extra anions balance (two H₂O in an oxide). Restraints kept it within 21 Å, the anions apart, and each hydrogen on an anion near its face. That potential, with D3's dispersion, laid the sheet on the film and set the stack's height. Then r²SCAN+rVV10 relaxed its atoms for up to about eight steps at Γ, and r²SCAN at one other k-point lined up the sheet and the film's middle by the potentials at their atoms. The insulator's edges are medians over 6 cells of the glass alone, which PET-MAD quenched and r²SCAN relaxed. They are from PBE0 with 1/ε∞ of exact exchange, in one snapshot of PET-MAD's zero-point and 300 K vibrations. The sheet is cut from the 2H crystal, as r²SCAN+rVV10 relaxes that. Its edges are the free sheet's in HSE06, each moved as spin–orbit coupling moves r²SCAN's. The code is our DFT code, but for the crystal, the spin–orbit shifts and the glass's ε∞, which are VASP's.", "check_against_measurements": {"summary": "This method failed its check, against 20 barriers for holes by photoemission on MoS₂ and WS₂ of one or more layers. A change of insulator was 1.31 eV off (root mean square), where 0.5 was allowed and predicting no change gives 1.28. The values were 1.0 eV off, and the worst, one each of TiO₂ and ZnO, 2.5 eV. Three changes of channel on silica were 0.95 eV off, against 0.57. Six conduction edges by internal photoemission were from 0.4 eV too low to 1.4 eV too high. These figures are from before hydrogen was tethered to the anions in the melt. The channel's gap, which the barrier for electrons subtracts, is unchecked, as are the density, the permittivity and the bonds.", "properties": {}}, "caveats": ["The barriers rest on the dipoles of the film's faces, which the potential and the assumed amount of hydrogen set, and the standard errors leave that out. The potential feels no long-range field, and nothing keeps a film unpolarised. So a stack's barriers are for the film's middle, between faces whose own can differ by 2 eV. An insulator that is grown on a sheet may meet it quite differently, and its screening of the sheet's gap isn't included.", "A stack has a gap if r²SCAN gives it over 0.3 eV at its one k-point. The others are averaged in, and the mean is unsound if they are the majority.", "By our own rule, a cell is partly crystallised if its cations' strongest Bragg peak is over half a perfect crystal's. Glassy ones have 0.15 to 0.4 of it, and some lie between.", "The hybrid's gaps of these glasses can miss those of real films by about 2 eV either way. Silica's is 9.9 eV against a measured 8.9 (Afanas'ev and Stesmans, 2000).", "The quick quench leaves defects in some films, such as molecules of water, or silicon with under four anions."], "this_stack": {"electron_barrier_ev": 1.261, "hole_barrier_ev": 3.54, "r2scan_gap_at_one_k_point_ev": 1.999}, "mean_of_all_stacks": {"electron_barrier_ev": 1.09, "hole_barrier_ev": 3.712, "percent_with_a_gap": 100.0}, "partly_crystallised": false, "strongest_bragg_peak_of_the_cations": 0.229, "closest_pair_across_without_hydrogen": {"atoms": "Se–O", "angstrom": 3.0}, "hydrogens_on_no_anion": 0, "oxygens_with_two_or_more_hydrogens": 1, "quench_ps": 14.7, "structure_from_learned_potential": {"lattice_angstrom": [[11.46, 0.0, 0.0], [-5.73, 9.924, 0.0], [0.0, 0.0, 25.917]], "sites_fractional": [["Mo", 0.1672, 0.6483, 0.0623], ["Se", 0.8338, 0.3149, 0.9987], ["Se", 0.8347, 0.3167, 0.1266], ["Mo", 0.3349, 0.9826, 0.0623], ["Se", 0.001, 0.6472, 0.9977], ["Se", 0.0006, 0.6492, 0.1256], ["Mo", 0.1677, 0.1492, 0.0619], ["Se", 0.8342, 0.8157, 0.9979], ["Se", 0.8378, 0.814, 0.1247], ["Mo", 0.334, 0.4817, 0.0624], ["Se", 1.0, 0.1484, 0.9984], ["Se", 0.0015, 0.1489, 0.1265], ["Mo", 0.4982, 0.8129, 0.0639], ["Se", 0.1671, 0.4814, 0.9986], ["Se", 0.1673, 0.4819, 0.1263], ["Mo", 0.5009, 0.3155, 0.0621], ["Se", 0.1696, 0.9839, 0.9976], ["Se", 0.1671, 0.9821, 0.1254], ["Mo", 0.6681, 0.6484, 0.0622], ["Se", 0.3345, 0.3159, 0.9981], ["Se", 0.3339, 0.3151, 0.126], ["Mo", 0.8358, 0.9816, 0.0629], ["Se", 0.5005, 0.6492, 0.9988], ["Se", 0.5013, 0.6471, 0.1268], ["Mo", 0.6675, 0.1502, 0.0631], ["Se", 0.3347, 0.8152, 0.9987], ["Se", 0.332, 0.8152, 0.1267], ["Mo", 0.8342, 0.4819, 0.0621], ["Se", 0.5017, 0.149, 0.9983], ["Se", 0.5004, 0.1498, 0.1267], ["Mo", 0.0025, 0.8152, 0.0608], ["Se", 0.6676, 0.4822, 0.998], ["Se", 0.6676, 0.4821, 0.126], ["Mo", 0.0005, 0.3152, 0.0625], ["Se", 0.6647, 0.9783, 0.0016], ["Se", 0.6678, 0.9831, 0.1264], ["O", 0.3594, 0.6946, 0.6415], ["Al", 0.1091, 0.6941, 0.6964], ["O", 0.8237, 0.5391, 0.3513], ["O", 0.3635, 0.7607, 0.4676], ["Al", 0.2516, 0.6356, 0.5288], ["Al", 0.1557, 0.6966, 0.3331], ["O", 0.7023, 0.108, 0.6855], ["Ga", 0.5123, 0.5767, 0.5083], ["O", 0.0014, 0.2928, 0.6167], ["O", 0.3749, 0.2917, 0.3828], ["O", 0.6976, 0.6216, 0.7237], ["Al", 0.0214, 0.4537, 0.6273], ["O", 0.9873, 0.9398, 0.4779], ["O", 0.7812, 0.9774, 0.5166], ["O", 0.8587, 0.8183, 0.3906], ["Al", 0.8073, 0.8571, 0.2784], ["O", 0.5507, 0.4674, 0.7902], ["O", 0.4331, 0.9121, 0.8202], ["O", 0.5846, 0.8035, 0.3886], ["O", 0.9774, 0.0861, 0.7407], ["O", 0.8625, 0.4897, 0.4597], ["O", 0.9751, 0.6957, 0.7274], ["Al", 0.8127, 0.1898, 0.6288], ["Ga", 0.9636, 0.3768, 0.3024], ["O", 0.6094, 0.5612, 0.3836], ["Al", 0.3835, 0.917, 0.5023], ["O", 0.3195, 0.3666, 0.8391], ["O", 0.3426, 0.6605, 0.8242], ["O", 0.1256, 0.0978, 0.6519], ["Al", 0.316, 0.3953, 0.7006], ["Al", 0.8265, 0.8568, 0.5127], ["Ga", 0.2485, 0.7605, 0.8098], ["O", 0.8016, 0.2937, 0.271], ["O", 0.416, 0.0652, 0.3957], ["O", 0.4054, 0.3101, 0.7172], ["O", 0.4196, 0.5666, 0.4371], ["Al", 0.9148, 0.5027, 0.3972], ["Al", 0.2044, 0.0231, 0.8057], ["O", 0.1266, 0.1065, 0.836], ["Al", 0.8058, 0.8888, 0.6272], ["Al", 0.7522, 0.4368, 0.6105], ["O", 0.8387, 0.9305, 0.8638], ["Al", 0.1985, 0.7269, 0.4362], ["O", 0.901, 0.8557, 0.6758], ["Al", 0.7296, 0.4308, 0.8237], ["O", 0.0764, 0.5553, 0.2975], ["O", 0.3406, 0.2625, 0.5694], ["Al", 0.7086, 0.0729, 0.5157], ["O", 0.6378, 0.7583, 0.8154], ["O", 0.2558, 0.7608, 0.7362], ["Al", 0.3697, 0.14, 0.7071], ["Ga", 0.3389, 0.668, 0.7112], ["Al", 0.1448, 0.952, 0.4991], ["O", 0.3875, 0.6092, 0.5465], ["Al", 0.8554, 0.2055, 0.4132], ["O", 0.6235, 0.4236, 0.6569], ["O", 0.7562, 0.0967, 0.9009], ["O", 0.5017, 0.1256, 0.7336], ["O", 0.5933, 0.3423, 0.864], ["O", 0.2086, 0.0304, 0.7362], ["O", 0.935, 0.1062, 0.3942], ["O", 0.1346, 0.0233, 0.383], ["O", 0.9332, 0.1709, 0.8195], ["Al", 0.4588, 0.4408, 0.4177], ["O", 0.1005, 0.5424, 0.6836], ["O", 0.2833, 0.7129, 0.3771], ["Al", 0.2416, 0.1084, 0.6031], ["O", 0.8573, 0.3869, 0.8405], ["Al", 0.4729, 0.6414, 0.6096], ["Al", 0.3865, 0.2982, 0.3093], ["O", 0.927, 0.3609, 0.3804], ["O", 0.0229, 0.2578, 0.2981], ["O", 0.809, 0.2259, 0.4779], ["O", 0.7336, 0.838, 0.2196], ["O", 0.1179, 0.4099, 0.7964], ["Al", 0.6816, 0.7262, 0.4099], ["O", 0.0971, 0.552, 0.5713], ["Al", 0.9815, 0.9834, 0.4138], ["Ga", 0.9861, 0.7352, 0.7997], ["O", 0.4698, 0.9573, 0.6352], ["O", 0.5866, 0.2555, 0.4688], ["Ga", 0.5114, 0.8059, 0.8002], ["O", 0.1248, 0.5857, 0.4784], ["Al", 0.4904, 0.0805, 0.7995], ["O", 0.3114, 0.8018, 0.554], ["O", 0.4799, 0.4074, 0.4834], ["O", 0.8605, 0.8285, 0.5761], ["Ga", 0.4917, 0.4019, 0.6057], ["O", 0.3541, 0.5309, 0.7433], ["O", 0.9763, 0.8941, 0.7825], ["Al", 0.6743, 0.529, 0.3254], ["Ga", 0.0032, 0.7826, 0.5899], ["O", 0.3786, 0.143, 0.8192], ["Al", 0.8449, 0.6834, 0.6875], ["O", 0.665, 0.1403, 0.7987], ["O", 0.2741, 0.1269, 0.4746], ["O", 0.8681, 0.0604, 0.6368], ["Al", 0.9884, 0.45, 0.7926], ["Al", 0.5839, 0.9296, 0.6726], ["O", 0.7681, 0.9723, 0.3117], ["O", 0.0995, 0.8192, 0.3142], ["Al", 0.6757, 0.6391, 0.7909], ["Al", 0.3122, 0.8167, 0.6194], ["Ga", 0.804, 0.2037, 0.8451], ["O", 0.9838, 0.9799, 0.2965], ["O", 0.5591, 0.3857, 0.2972], ["Al", 0.3056, 0.1243, 0.4074], ["O", 0.0093, 0.7294, 0.525], ["Al", 0.9856, 0.5669, 0.518], ["O", 0.4095, 0.0684, 0.5384], ["O", 0.374, 0.1176, 0.641], ["Al", 0.5613, 0.1159, 0.4295], ["O", 0.8983, 0.3139, 0.7458], ["O", 0.3219, 0.4014, 0.2943], ["O", 0.2903, 0.1261, 0.2957], ["Ga", 0.927, 0.7286, 0.3467], ["Al", 0.0391, 0.9834, 0.7137], ["Al", 0.7498, 0.347, 0.495], ["O", 0.6267, 0.817, 0.6344], ["O", 0.139, 0.3061, 0.703], ["Al", 0.7108, 0.2258, 0.7354], ["O", 0.7808, 0.7004, 0.3], ["Al", 0.1428, 0.9938, 0.3139], ["O", 0.8327, 0.4441, 0.5499], ["O", 0.8711, 0.6211, 0.629], ["O", 0.1543, 0.7964, 0.6404], ["O", 0.6902, 0.1319, 0.5774], ["O", 0.587, 0.3096, 0.5738], ["O", 0.0525, 0.6734, 0.3928], ["Al", 0.2909, 0.4878, 0.8091], ["Al", 0.4511, 0.3285, 0.8335], ["O", 0.1649, 0.8622, 0.8273], ["O", 0.8067, 0.6168, 0.8212], ["O", 0.6864, 0.1076, 0.3896], ["Al", 0.9398, 0.1011, 0.322], ["O", 0.063, 0.6195, 0.8081], ["Al", 0.433, 0.2367, 0.5121], ["Al", 0.4153, 0.7079, 0.4128], ["O", 0.2302, 0.8799, 0.4663], ["O", 0.6854, 0.7183, 0.4784], ["Al", 0.5936, 0.4318, 0.7241], ["O", 0.5159, 0.8237, 0.7287], ["O", 0.576, 0.5766, 0.5759], ["O", 0.4737, 0.9271, 0.3129], ["O", 0.8354, 0.3593, 0.642], ["O", 0.5553, 0.0063, 0.4805], ["O", 0.7018, 0.3771, 0.7546], ["Al", 0.955, 0.0286, 0.8108], ["O", 0.3992, 0.4797, 0.6447], ["Al", 0.0174, 0.2562, 0.7576], ["Ga", 0.5164, 0.121, 0.5968], ["O", 0.1393, 0.9656, 0.567], ["Ga", 0.6215, 0.9564, 0.3461], ["Al", 0.0385, 0.1868, 0.653], ["H", 0.2253, 0.3633, 0.2941], ["H", 0.7422, 0.3287, 0.2778], ["H", 0.4457, 0.9863, 0.3287], ["H", 0.7116, 0.9061, 0.2104], ["H", 0.6762, 0.0826, 0.9185], ["H", 0.1839, 0.2048, 0.8431], ["H", 0.8098, 0.9844, 0.8847], ["H", 0.7514, 0.8524, 0.849]]}, "structure_after_r2scan": {"lattice_angstrom": [[11.46, 0.0, 0.0], [-5.73, 9.924, 0.0], [0.0, 0.0, 25.917]], "sites_fractional": [["Mo", 0.1881, 0.5865, 0.0489], ["Se", 0.8575, 0.2561, 0.9854], ["Se", 0.8551, 0.253, 0.1133], ["Mo", 0.3553, 0.9198, 0.0487], ["Se", 0.0215, 0.5864, 0.9847], ["Se", 0.0223, 0.5872, 0.1135], ["Mo", 0.1888, 0.087, 0.0488], ["Se", 0.8553, 0.7526, 0.9848], ["Se", 0.8562, 0.7529, 0.1134], ["Mo", 0.3554, 0.4197, 0.0488], ["Se", 0.0216, 0.0863, 0.9848], ["Se", 0.0224, 0.0865, 0.1134], ["Mo", 0.5193, 0.7504, 0.0494], ["Se", 0.1887, 0.42, 0.9847], ["Se", 0.1888, 0.42, 0.1131], ["Mo", 0.5224, 0.2542, 0.0487], ["Se", 0.1883, 0.9199, 0.9846], ["Se", 0.189, 0.9203, 0.1128], ["Mo", 0.6888, 0.5868, 0.0493], ["Se", 0.3556, 0.2537, 0.9844], ["Se", 0.3555, 0.2533, 0.113], ["Mo", 0.8564, 0.9191, 0.0493], ["Se", 0.5219, 0.5859, 0.9847], ["Se", 0.5213, 0.5855, 0.1136], ["Mo", 0.6887, 0.0877, 0.0484], ["Se", 0.3546, 0.7525, 0.9846], ["Se", 0.3539, 0.7531, 0.1133], ["Mo", 0.8557, 0.4209, 0.0495], ["Se", 0.5208, 0.0872, 0.9845], ["Se", 0.5221, 0.0871, 0.1127], ["Mo", 0.0219, 0.753, 0.0488], ["Se", 0.6901, 0.4212, 0.9851], ["Se", 0.6883, 0.42, 0.1136], ["Mo", 0.0223, 0.2533, 0.0492], ["Se", 0.6873, 0.9155, 0.9866], ["Se", 0.6873, 0.9206, 0.1118], ["O", 0.354, 0.7092, 0.6454], ["Al", 0.1019, 0.7064, 0.6997], ["O", 0.8206, 0.5535, 0.3556], ["O", 0.3597, 0.7765, 0.4707], ["Al", 0.2469, 0.6504, 0.5322], ["Al", 0.1522, 0.7117, 0.3368], ["O", 0.6964, 0.1235, 0.6884], ["Ga", 0.5093, 0.5931, 0.5117], ["O", 0.9941, 0.3067, 0.6203], ["O", 0.3735, 0.3087, 0.3862], ["O", 0.6911, 0.6344, 0.7263], ["Al", 0.0127, 0.4671, 0.6301], ["O", 0.9851, 0.9576, 0.4812], ["O", 0.7765, 0.9909, 0.5203], ["O", 0.8562, 0.8334, 0.3944], ["Al", 0.8143, 0.8729, 0.2788], ["O", 0.5426, 0.48, 0.7924], ["O", 0.4252, 0.9276, 0.8215], ["O", 0.5819, 0.8199, 0.3914], ["O", 0.9711, 0.1001, 0.7446], ["O", 0.8592, 0.5029, 0.4631], ["O", 0.9699, 0.7117, 0.7307], ["Al", 0.8062, 0.2033, 0.6318], ["Ga", 0.9589, 0.3899, 0.307], ["O", 0.6067, 0.5778, 0.3867], ["Al", 0.3793, 0.932, 0.5057], ["O", 0.3146, 0.3823, 0.843], ["O", 0.3367, 0.676, 0.8275], ["O", 0.1193, 0.1121, 0.655], ["Al", 0.3089, 0.4109, 0.704], ["Al", 0.8239, 0.872, 0.5159], ["Ga", 0.2416, 0.7741, 0.8135], ["O", 0.7917, 0.2996, 0.2803], ["O", 0.4127, 0.0799, 0.3988], ["O", 0.3972, 0.3242, 0.7195], ["O", 0.4164, 0.5829, 0.4401], ["Al", 0.913, 0.5174, 0.4007], ["Al", 0.1983, 0.0373, 0.8095], ["O", 0.1187, 0.1189, 0.8395], ["Al", 0.7998, 0.9027, 0.6304], ["Al", 0.7456, 0.4509, 0.6133], ["O", 0.8321, 0.9403, 0.8672], ["Al", 0.1956, 0.7433, 0.4397], ["O", 0.8946, 0.8697, 0.6792], ["Al", 0.724, 0.4432, 0.8268], ["O", 0.0688, 0.5686, 0.3025], ["O", 0.3345, 0.2775, 0.5724], ["Al", 0.7037, 0.0863, 0.5187], ["O", 0.6311, 0.7713, 0.8178], ["O", 0.2481, 0.7727, 0.7396], ["Al", 0.3607, 0.1542, 0.7097], ["Ga", 0.3376, 0.6859, 0.7155], ["Al", 0.1443, 0.9727, 0.5018], ["O", 0.3837, 0.6252, 0.5497], ["Al", 0.8511, 0.2186, 0.4161], ["O", 0.6154, 0.4349, 0.6597], ["O", 0.7041, 0.0632, 0.8889], ["O", 0.4941, 0.1426, 0.7357], ["O", 0.5862, 0.3561, 0.8662], ["O", 0.2011, 0.0447, 0.7398], ["O", 0.928, 0.1174, 0.3965], ["O", 0.1327, 0.0385, 0.3871], ["O", 0.9239, 0.1824, 0.8236], ["Al", 0.4569, 0.4577, 0.421], ["O", 0.0909, 0.5551, 0.6859], ["O", 0.2805, 0.7294, 0.3802], ["Al", 0.2352, 0.1234, 0.6061], ["O", 0.8484, 0.3955, 0.8452], ["Al", 0.4678, 0.6567, 0.6132], ["Al", 0.3862, 0.3131, 0.3129], ["O", 0.9259, 0.3756, 0.3849], ["O", 0.02, 0.2726, 0.3017], ["O", 0.8042, 0.2386, 0.4808], ["O", 0.7816, 0.8592, 0.2148], ["O", 0.1119, 0.4224, 0.8009], ["Al", 0.6789, 0.7428, 0.4127], ["O", 0.0915, 0.5646, 0.5742], ["Al", 0.9786, 0.9985, 0.4168], ["Ga", 0.9786, 0.7482, 0.8033], ["O", 0.4645, 0.9716, 0.6386], ["O", 0.5832, 0.2698, 0.4714], ["Ga", 0.5073, 0.824, 0.8052], ["O", 0.1213, 0.6017, 0.4816], ["Al", 0.4843, 0.0962, 0.8014], ["O", 0.3069, 0.8167, 0.5576], ["O", 0.4777, 0.424, 0.4868], ["O", 0.8559, 0.8434, 0.5794], ["Ga", 0.4845, 0.4163, 0.6089], ["O", 0.3474, 0.5455, 0.747], ["O", 0.9683, 0.9072, 0.7857], ["Al", 0.673, 0.545, 0.3287], ["Ga", 0.9985, 0.7969, 0.5927], ["O", 0.372, 0.1574, 0.822], ["Al", 0.839, 0.6971, 0.6906], ["O", 0.6584, 0.1577, 0.7991], ["O", 0.2731, 0.1449, 0.4775], ["O", 0.8617, 0.0741, 0.6404], ["Al", 0.9816, 0.4613, 0.7982], ["Al", 0.5787, 0.9447, 0.6763], ["O", 0.7647, 0.9827, 0.3111], ["O", 0.0974, 0.834, 0.318], ["Al", 0.6677, 0.6513, 0.7935], ["Al", 0.3069, 0.8309, 0.623], ["Ga", 0.7901, 0.2099, 0.848], ["O", 0.9853, 0.9963, 0.3011], ["O", 0.5586, 0.4004, 0.3011], ["Al", 0.3045, 0.1414, 0.4103], ["O", 0.0018, 0.7407, 0.5282], ["Al", 0.9806, 0.5797, 0.5212], ["O", 0.4049, 0.0831, 0.5413], ["O", 0.3669, 0.1313, 0.6437], ["Al", 0.5582, 0.1298, 0.432], ["O", 0.8937, 0.3291, 0.7498], ["O", 0.3203, 0.4142, 0.2966], ["O", 0.2919, 0.1405, 0.3012], ["Ga", 0.9247, 0.743, 0.3509], ["Al", 0.0313, 0.9959, 0.7179], ["Al", 0.7457, 0.3603, 0.498], ["O", 0.6208, 0.8313, 0.6378], ["O", 0.132, 0.3201, 0.7064], ["Al", 0.7075, 0.2438, 0.7375], ["O", 0.7798, 0.7161, 0.3039], ["Al", 0.1427, 0.0089, 0.318], ["O", 0.8277, 0.4561, 0.5533], ["O", 0.8642, 0.6343, 0.6322], ["O", 0.1487, 0.81, 0.6437], ["O", 0.6842, 0.1456, 0.5801], ["O", 0.5798, 0.324, 0.5757], ["O", 0.0493, 0.6891, 0.3966], ["Al", 0.2853, 0.503, 0.8133], ["Al", 0.4439, 0.3426, 0.8366], ["O", 0.1572, 0.8753, 0.8299], ["O", 0.7988, 0.6288, 0.824], ["O", 0.6832, 0.1204, 0.392], ["Al", 0.9353, 0.1143, 0.324], ["O", 0.055, 0.6315, 0.8117], ["Al", 0.4319, 0.2534, 0.5157], ["Al", 0.4125, 0.7246, 0.4159], ["O", 0.2256, 0.8956, 0.47], ["O", 0.6828, 0.7346, 0.4814], ["Al", 0.5866, 0.4448, 0.7269], ["O", 0.5121, 0.8403, 0.7327], ["O", 0.5712, 0.5918, 0.5795], ["O", 0.4731, 0.9421, 0.3133], ["O", 0.8266, 0.3717, 0.6453], ["O", 0.5509, 0.0207, 0.4835], ["O", 0.6982, 0.3938, 0.7572], ["Al", 0.9471, 0.0409, 0.8146], ["O", 0.3931, 0.4948, 0.648], ["Al", 0.011, 0.27, 0.7617], ["Ga", 0.5103, 0.1348, 0.6001], ["O", 0.1348, 0.9808, 0.5697], ["Ga", 0.6205, 0.9711, 0.347], ["Al", 0.0324, 0.2012, 0.6563], ["H", 0.2239, 0.3773, 0.2953], ["H", 0.733, 0.3367, 0.284], ["H", 0.448, 0.0063, 0.3261], ["H", 0.7569, 0.9188, 0.1985], ["H", 0.6676, 0.071, 0.9215], ["H", 0.1737, 0.216, 0.8481], ["H", 0.7926, 0.9906, 0.8853], ["H", 0.7476, 0.861, 0.8518]]}, "definitions": "The barrier for holes is the channel's valence edge less the insulator's, and that for electrons is the insulator's conduction edge less the channel's. By our own rule, the glass's valence edge passes over one filled level for every 20 anions, which in oxides usually puts it 0.2 to 0.7 eV under the highest, and with nitrogen can put it further. Its conduction edge passes over up to as many empty levels that are spread over fewer than ten atoms.", "run_times": ["r²SCAN and HSE06 on the channel in our DFT code, 2 runs (3 to 12 atoms): 10 to 58 s each on 16 vCPUs (AMD EPYC).", "melt, quench and vibrations of the glass with PET-MAD, 6 runs (125 atoms): 2,874 to 4,564 s each on 4 vCPUs (AMD EPYC).", "r²SCAN relaxation of the glass in our DFT code, 6 runs (125 atoms): 117 to 201 s each on 16 vCPUs (AMD EPYC).", "levels of the glass in our DFT code, once with HSE06 and twice with dielectric-dependent PBE0, 6 runs (125 atoms): 174 to 413 s each on 16 vCPUs (AMD EPYC, Intel Xeon).", "melt and quench of the film with PET-MAD, 16 runs (162 atoms): 1,390 to 3,641 s each on 4 vCPUs (AMD EPYC, Intel Xeon).", "relaxation of the sheet on the film with PET-MAD and D3, 16 runs (198 atoms): 428 to 922 s each on 4 vCPUs (AMD EPYC, Intel Xeon).", "r²SCAN+rVV10 relaxation of the stack in our DFT code, 16 runs (198 atoms): 62 to 133 s each on 16 vCPUs (AMD EPYC)."]}